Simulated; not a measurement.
{"what": "Decomposition of CH2ICHO in the gas", "formula": "C2H3OI", "about": "The first step by which one uncharged molecule falls into two, in the gas, which competes with atomic layer deposition. Routes of several steps, chains of radicals, reactions between molecules and those on surfaces weren't searched, and any of them can be far faster. The molecule is a precursor, a co-reactant or a possible by-product of a cycle that deposits a conductor, and may never have been made. Formulas show which atoms are joined, and no multiple bonds.", "method": {"program": "The DFT code, in Gaussian basis sets, with all electrons and scalar relativity (X2C), but for the values that are marked as in plane waves.", "search": "The learned potential OrbMol-v2 searched each species' shapes, conformers and spins. It also ranked the breaking of every bond outside a ring, and the usual eliminations, in which an atom or group moves through a ring of up to six to another that then leaves. It sought the saddles of up to six with low products. DFT followed the loss of each ligand from a metal, and what the potential found likeliest of the rest. Retro-ene steps, those that break two bonds of a ring, and most within one alkyl group weren't searched.", "structures": "The lowest few forms of each low spin, and the saddles, were relaxed in PBE0-D3(BJ), which also gave the harmonic vibrations. That used x2c-TZVPPall on C and H, and the energies' basis on other atoms.", "energies": "Single points on those structures, each with a search for lower electronic states, in x2c-TZVPPall (quadruple zeta from K on) with added diffuse functions, and with no counterpoise correction. Open shells are unrestricted, and so is a singlet where that lowers it. Each species has the spin that is lowest in ωB97M-V, which is the main method, and a saddle has the molecule's. ωB97M(2) is a double hybrid, which can fail badly for a partly filled d shell.", "CCSD(T)": "On restricted Hartree–Fock orbitals, in x2c-TZVPPall, plus MP2's change on going to x2c-QZVPPall with added diffuse functions. Hf to Hg instead have cc-pwCVTZ-PP and cc-pwCVQZ-PP, with core potentials. The valence is correlated, with any shells just under it. It isn't extrapolated to a complete basis.", "plane_waves": "Four functionals that are used on metals' surfaces are shown for comparison, and enter no rate. They are PAW single points on the same structures and spins, with 10 Å or more between periodic images, and cutoffs centred on 510 or 570 eV. RPBE has no dispersion, and optB88-vdW is close kin to rev-vdW-DF2, so their agreement shows little.", "thermal_terms": "An ideal gas of rigid rotors with unscaled harmonic vibrations, in one conformer. The entropy of modes under about 100 cm⁻¹ is damped by Grimme's formula. All the methods share these terms, and the spin–orbit shift.", "charges_and_bond_orders": "Intrinsic charges come from the DFT code's own form of intrinsic atomic orbitals, and bond orders are Wiberg–Mayer indices in similar orbitals.", "rates": "A channel with a saddle has transition-state theory's rate, with no tunnelling. One without is a rough ceiling, as no path was calculated: the equilibrium constant, times the rate at which its products would rejoin at every collision of hard spheres 5 Å across. That ceiling and kT/h cap every channel. A barrier to rejoining, a change of spin or the need to line up can make the real rate lower by powers of ten. Each is then slowed to 100 Pa of N2 by Lindemann and Hinshelwood's formula, with strong collisions and harmonic states. They're forward rates alone, and an error of 10 kJ/mol changes one 8-fold at 300 °C. The shared entropies' error can be tenfold too, and isn't in the spread."}, "check_against_measurements": "On 36 measured main-group bond enthalpies (nearly all to H, halogens or alkyls, and none of them to Ga or In), ωB97M-V is off by a mean of 10 kJ/mol (3.1%), and passes the marks that were set beforehand. A check on 9 measured activation energies (of β-hydride elimination from alkyls of B, Al and Ga, and of the decay of SiH4, Si2H6 and GeH4) missed its marks, as only 5 gave a saddle in PBE0. With ωB97M-V added for such saddles, 9 of the same cases give one, and ωB97M-V is off by a mean of 10 kJ/mol (6.3%), and most on Si2H6, whose saddle lies under its products. Its changes between like molecules are 83% off, and too few are clear for a verdict. Against 5 measured rates of silanes' and aluminium alkyls' eliminations at high pressure, the rates were off by a mean factor of 18.1 in ωB97M-V, 19.8 in PBE0-D3(BJ) and 86.0 in r²SCAN-D4. As free-energy barriers, in ωB97M-V, 8 differences between them of over 0.2 eV (0.68 on average) were 29% off, and 100% had the right sign. So ωB97M-V missed our pass mark (tenfold, with differences under 50% off and 85% right in sign). No transition metal's rate was checked, nor the slowing at low pressure.", "searched": {"starts_of_the_molecule": 24, "channels_ranked_by_the_learned_potential": 6, "saddles_sought": 1, "saddles_that_it_found": 1}, "doubts": ["A molecule with a ring or a multiple bond often falls apart fastest by a shift of hydrogen, a retro-ene step or its ring's opening, which the total lacks.", "Some of these results are doubtful; see the notes after them."], "channels": [{"reaction": "CH2ICHO → CH2CHO + I", "how": "a covalent bond breaks", "products_less_the_molecule": {"enthalpy_at_298_K_kJ_per_mol": {"ωB97M-V": 185.4, "PBE0-D3(BJ)": 190.7, "r²SCAN-D4": 177.2, "ωB97M(2)": 200.2, "CCSD(T)": 198.4}, "agreement": "They agree on its sign, and span 23 kJ/mol, or 12% of ωB97M-V's.", "the_same_in_plane_waves": {"rev-vdW-DF2": 196.9, "r²SCAN+rVV10": 179.9, "optB88-vdW": 190.7, "RPBE": 168.6}, "spin–orbit_shift_within_those_kJ_per_mol (self-consistent two-component PBE0's)": -30.6, "PBE0-D3(BJ)_entropy_at_298_K_and_1_bar_J_per_mol_K": 123}, "ceiling_on_the_forward_rate_at_300_°C": {"log10_per_s_in_100_Pa_of_N2": {"ωB97M-V": -2.9, "PBE0-D3(BJ)": -3.3, "r²SCAN-D4": -2.3, "ωB97M(2)": -3.9, "CCSD(T)": -3.8}, "in_ωB97M-V": {"at_high_pressure": {"log10_per_s": -0.6, "Arrhenius_energy_kJ_per_mol": 186, "log10_of_the_prefactor_per_s": 16.3}, "log10_of_the_share_of_10_Pa_of_this_reactant_that_this_step_alone_would_split_at_equilibrium": -3.2}}}, {"reaction": "CH2ICHO → CH2CO + HI", "how": "H moves from C to I through a ring of 4 atoms, and the bond between that I and C breaks", "products_less_the_molecule": {"enthalpy_at_298_K_kJ_per_mol": {"ωB97M-V": 51.1, "PBE0-D3(BJ)": 60.4, "r²SCAN-D4": 47.6, "ωB97M(2)": 56.4, "CCSD(T)": 60.7}, "agreement": "They agree on its sign, and span 13 kJ/mol, or 25% of ωB97M-V's.", "the_same_in_plane_waves": {"rev-vdW-DF2": 48.8, "r²SCAN+rVV10": 51.6, "optB88-vdW": 49.7, "RPBE": 30.9}, "spin–orbit_shift_within_those_kJ_per_mol (self-consistent two-component PBE0's)": 0.9, "PBE0-D3(BJ)_entropy_at_298_K_and_1_bar_J_per_mol_K": 131}, "saddle": {"notes": "It's the lowest of 16 tries with the learned potential, refined in ωB97M-V. It was followed downhill to both sides in ωB97M-V. PBE0-D3(BJ) gave no saddle, so for this barrier the molecule's structure and vibrations are ωB97M-V's too.", "over_the_molecule": {"enthalpy_at_298_K_kJ_per_mol": {"ωB97M-V": 224.6, "PBE0-D3(BJ)": 196.4, "r²SCAN-D4": 165.2, "ωB97M(2)": 235.0, "CCSD(T)": 218.4}, "agreement": "They agree on its sign, and span 70 kJ/mol, or 31% of ωB97M-V's.", "the_same_in_plane_waves": {"rev-vdW-DF2": 158.0, "r²SCAN+rVV10": 166.9, "optB88-vdW": 158.3, "RPBE": 152.3}, "spin–orbit_shift_within_those_kJ_per_mol (self-consistent two-component PBE0's)": -5.5, "ωB97M-V_entropy_at_298_K_and_1_bar_J_per_mol_K": 12}, "in_ωB97M-V": {"imaginary_wavenumber_cm⁻¹": 1355, "breaking": [{"bond": "C–H", "length_Å": 1.251, "PBE0_order": 0.56}, {"bond": "C–I", "length_Å": 3.656, "PBE0_order": 0.14}], "forming": [{"bond": "I–H", "length_Å": 1.983, "PBE0_order": 0.36}], "atoms_Å": "O 0.000 0.000 0.000; C -0.043 -0.291 -1.154; H -1.175 -0.321 -1.685; C 0.845 -0.701 -2.158; H 1.686 -1.323 -1.883; H 0.546 -0.611 -3.189; I -2.444 0.787 -2.733"}}, "forward_rate_at_300_°C": {"log10_per_s_in_100_Pa_of_N2": {"ωB97M-V": -6.8, "PBE0-D3(BJ)": -4.3, "r²SCAN-D4": -1.8, "ωB97M(2)": -7.7, "CCSD(T)": -6.2}, "in_ωB97M-V": {"at_high_pressure": {"log10_per_s": -6.7, "Arrhenius_energy_kJ_per_mol": 230, "log10_of_the_prefactor_per_s": 14.3}, "log10_of_the_share_of_10_Pa_of_this_reactant_that_this_step_alone_would_split_at_equilibrium": 0.0}}}], "these_channels_together": {"conditions": "10 Pa of the vapour in 100 Pa of N2. In ωB97M-V at 300 °C the fastest is CH2ICHO → CH2CHO + I, which has only a ceiling. It's for single molecules, with no oligomer counted.", "fastest_of_them_at_300_°C": {"ωB97M-V": "CH2ICHO → CH2CHO + I", "PBE0-D3(BJ)": "CH2ICHO → CH2CHO + I", "r²SCAN-D4": "CH2ICHO → CH2CO + HI", "ωB97M(2)": "CH2ICHO → CH2CHO + I", "CCSD(T)": "CH2ICHO → CH2CHO + I"}, "log10_of_the_ceiling_on_the_forward_rate_per_s": {"100 °C": {"ωB97M-V": -11.4, "PBE0-D3(BJ)": -12.0, "r²SCAN-D4": -9.7, "ωB97M(2)": -13.1, "CCSD(T)": -12.9}, "200 °C": {"ωB97M-V": -6.2, "PBE0-D3(BJ)": -6.6, "r²SCAN-D4": -4.8, "ωB97M(2)": -7.5, "CCSD(T)": -7.4}, "300 °C": {"ωB97M-V": -2.9, "PBE0-D3(BJ)": -3.2, "r²SCAN-D4": -1.7, "ωB97M(2)": -3.9, "CCSD(T)": -3.8}, "400 °C": {"ωB97M-V": -0.7, "PBE0-D3(BJ)": -0.9, "r²SCAN-D4": 0.4, "ωB97M(2)": -1.5, "CCSD(T)": -1.4}}, "spread_across_methods_in_powers_of_ten": {"100 °C": 3.5, "200 °C": 2.7, "300 °C": 2.3, "400 °C": 1.9}, "°C_at_which_the_ceiling_on_the_forward_rate_reaches_0.01_per_s": {"ωB97M-V": 335, "PBE0-D3(BJ)": 350, "r²SCAN-D4": 290, "ωB97M(2)": 375, "CCSD(T)": 370}, "°C_at_which_CH2ICHO → CH2CHO + I_alone_would_split_1%_of_10_Pa_of_its_reactant_at_equilibrium": {"ωB97M-V": 390, "PBE0-D3(BJ)": 410, "r²SCAN-D4": 365, "ωB97M(2)": 445, "CCSD(T)": 440}}, "species": [{"species": "CH2ICHO", "spin_in_ωB97M-V": "singlet", "in_PBE0-D3(BJ)": {"bond_lengths_Å": {"C–O": [1.2], "C–H": [1.09, 1.11], "C–C": [1.5], "C–I": [2.14]}, "dipole_moment_D": 2.28, "highest_filled_level_eV": -7.66, "orbital_gap_eV": 5.7, "zero_point_energy_kJ_per_mol": 122.3, "entropy_at_298_K_J_per_mol_K": 317, "atoms_Å": "O 0.000 0.000 0.000; C -0.564 -0.197 -1.039; H -1.599 -0.590 -1.073; C 0.060 0.068 -2.374; H 1.078 0.433 -2.277; H -0.002 -0.800 -3.028; I -1.104 1.587 -3.335"}}, {"species": "CH2CHO", "spin_in_ωB97M-V": "doublet", "in_PBE0-D3(BJ)": {"bond_lengths_Å": {"C–H": [1.08, 1.1], "C–C": [1.42], "C–O": [1.23]}, "atoms_Å": "C 0.000 0.000 0.000; H -0.043 -0.919 -0.571; H -0.846 0.294 0.608; C 1.170 0.801 -0.063; H 1.173 1.730 0.535; O 2.149 0.502 -0.739"}}, {"species": "I", "spin_in_ωB97M-V": "doublet"}, {"species": "CH2CO", "spin_in_ωB97M-V": "singlet", "in_PBE0-D3(BJ)": {"bond_lengths_Å": {"C–H": [1.08], "C–C": [1.31], "C–O": [1.16]}, "atoms_Å": "C 0.000 0.000 0.000; H 0.472 -0.919 0.310; H -1.071 0.066 -0.116; C 0.737 1.052 -0.238; O 1.390 1.983 -0.449"}}, {"species": "HI", "spin_in_ωB97M-V": "singlet", "in_PBE0-D3(BJ)": {"bond_lengths_Å": {"I–H": [1.61]}, "atoms_Å": "I 0.000 0.000 0.000; H -0.217 1.448 -0.671"}}], "relaxed_again_in_plane_waves": {"method": "From the same search, relaxed in rev-vdW-DF2 with the spin held, and with vibrations by finite differences. Its entropy is harmonic, at 1 bar, with softer modes raised to 50 cm⁻¹.", "species": [{"species": "CH2ICHO", "in_rev-vdW-DF2": {"spin": "singlet", "entropy_at_298_K_J_per_mol_K": 315, "wavenumbers_cm⁻¹_(imaginary_as_negative)": "86 237 432 544 790 908 1009 1113 1117 1360 1398 1729 2800 3001 3091"}}]}, "notes_on_the_results": {"doubts": ["In ωB97M-V, the saddle of CH2ICHO → CH2CO + HI is a mixture of spins (⟨S²⟩ is 0.71, against 0.00 for a pure singlet), and its energy isn't corrected for that."]}, "run_times": ["search over shapes, conformers and spins, with the learned potential OrbMol-v2, 4 runs (2 to 7 atoms): 10 to 32 s each on 4 vCPUs (AMD EPYC).", "rev-vdW-DF2 relaxations and vibrations in plane waves, in the DFT code (7 atoms): 576 s on 8 vCPUs (AMD EPYC).", "single points in four functionals in plane waves, in the DFT code, 9 runs (1 to 7 atoms): 49 to 370 s each on 8 vCPUs (AMD EPYC).", "PBE0-D3(BJ) relaxations and vibrations, in the DFT code, 5 runs (1 to 7 atoms): 8 to 121 s each on 4 vCPUs (AMD EPYC).", "single points in four functionals, with PBE0's charges and bond orders, in the DFT code, 7 runs (1 to 7 atoms): 8 to 141 s each on 4 vCPUs (AMD EPYC).", "survey of the ways to fall apart, with the learned potential OrbMol-v2 (7 atoms): 27 s on 4 vCPUs (AMD EPYC).", "PBE0 single points without and with spin–orbit coupling, in the DFT code, 7 runs (1 to 7 atoms): 4 to 64 s each on 4 vCPUs (AMD EPYC).", "CCSD(T) in a triple-zeta basis, and MP2 in a quadruple-zeta one, in the DFT code, 3 runs (7 atoms): 15 to 43 s each on 8 vCPUs (AMD EPYC).", "CCSD(T) in a triple-zeta basis, and MP2 in a quadruple-zeta one, in the DFT code, 4 runs (1 to 6 atoms): 5 to 24 s each on 4 vCPUs (AMD EPYC).", "search for a saddle point, with the learned potential OrbMol-v2 (7 atoms): 72 s on 4 vCPUs (AMD EPYC).", "PBE0-D3(BJ) saddle search and vibrations, in the DFT code (7 atoms): 644 s on 4 vCPUs (AMD EPYC).", "ωB97M-V saddle search, relaxations and vibrations, in the DFT code (7 atoms): 1,440 s on 4 vCPUs (AMD EPYC)."]}